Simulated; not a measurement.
{"property": "capture of carriers at a defect's level", "host": "wurtzite AlN", "formula": "AlN", "space_group": "P6_3mc", "defect": "Ti on a site of Al next to an interstitial H", "symbol": "Ti_Al–H_i", "level": "(+2/+1)", "method": "Every value is calculated by DFT, and not measured, in our plane-wave PAW DFT code. Each is under its method's name: the screened hybrid HSE06; DD-r²SCAN, which is r²SCAN with a share of 1/ε∞ = 0.236 of unscreened exact exchange; the middle-range hybrid HISS; or plain r²SCAN, whose gap is too narrow. The cell has 160 sites, on r²SCAN's lattice, with one mean-value k-point and smooth cutoffs centred on 480 eV (HSE06 and HISS) and 510 eV (DD-r²SCAN and r²SCAN). Each charge's start came from a search of many sites, shapes and spins in r²SCAN and HSE06, on an earlier build. HSE06 relaxed those starts. To find two states that a downhill path joins, one charge's structure is then given the other charge and relaxed. Each method relaxed both states at those spins, and followed each along the line through the minima, with closed shells kept unpolarised. Lower electronic states were searched for at both minima's structures, and not at the other points. The points take a looser SCF tolerance than the default, which moved a test's energy by under 0.2 meV. Where the carrier leaves its orbital on the defect, the difference of the two curves is extended as a straight line. Levels have Kumagai and Oba's correction (Phys. Rev. B 89, 195205), and count from that method's own band edges. The ions beyond the cell are added, as a second vibration that a point charge displaces, to the relaxation energies, Huang–Rhys factors, light, barriers and cross-sections. Cross-sections follow Alkauskas, Yan and Van de Walle (Phys. Rev. B 90, 075202), on each method's anharmonic curves. All take HSE06's electron–phonon coupling with the bands within 26 meV of the edge, uncorrected for the cell's charge, and a point charge's Sommerfeld factor at HSE06's harmonic mean mass. That analysis is by our own code. There is no spin–orbit coupling, dispersion term, vibrational entropy or narrowing of the gap by vibrations.", "lab_check": {"result": "This kind missed most of the marks that were set before it was compared with measurements. Only its levels passed. The figures are HSE06's, mostly for Si, Ge and GaN, and no gate oxide or silicon nitride was checked.", "levels": "Passed in HSE06 and DD-r²SCAN, and missed in the other two. 55 of 57 were found, and missed by 0.13 eV on average (10% of the gap), and by up to 0.67. DD-r²SCAN's missed by 0.13, HISS's by 0.18 and r²SCAN's by 0.28. Differences within a host missed by 0.14 eV, which is 90% of their mean size, though those over 0.2 eV had the right sign in 93% of pairs. The only three in oxides (Ga₂O₃ and ZnO) were all about 0.4 eV too shallow (34 to 71% of their depth). HSE06's gaps of GaN and AlN are 8% too narrow, and the other hybrids' 5 to 16% too wide. Oxides' gaps may be further off.", "relaxation_energies": "Missed. 20 were too large by 0.17 eV on average (53% of the measured mean), as an offset and not a factor, and the other hybrids' were larger still. In GaN about 0.07 eV of that comes from how the measured ones are defined. Changes within a host were good to 28%, and those over 0.1 eV had the right sign in 96% of pairs. Ten phonon energies were 37% too low, largely as they leave out the ions beyond the cell.", "light": "Missed. All 16 energies were too low, by 0.45 eV on average (17%; DD-r²SCAN's missed by 12% and HISS's by 11%) and by up to 1.3 in ZnO, though changes over 0.2 eV within a host all had the right sign. Ten widths in GaN were within 11% on average, but their order was unreliable.", "cross_sections": "Missed badly. 30 of 44 got a value. The 16 that release under three times their relaxation energy were off by a median factor of 10, and by up to 10⁵. The other 14 were off by a median factor of about 6,000, and by up to 10¹⁰ or more, nearly all too low, as were all 7 at attractive centres.", "barriers": "Missed. The cross-sections' own had a value for only 11, which missed by 0.02 eV on average, or as much as their size. Of the 16 classical barriers on the curves, 8 were under 0.1 eV, and the rest were 0.12 to 2.3 eV. So a high barrier or a small cross-section here doesn't show that the real capture is slow."}, "known_error": "A random sample, of 69 levels of 25 defects, was repeated in HSE06 in a cell about twice as large, at one k-point. In gaps over 2 eV the levels moved by 0.3% of the gap on average, the relaxation energies by 1.5% of their mean and the barriers by 5% of theirs. In narrower gaps those were 1.3%, 7% and 27%, the last mostly in a few cases. Cross-sections typically moved under twofold, but at worst by over 10⁵ (in Ge). By the later, fuller set of those repeats, about one in nine distances between the minima, and one in seven Huang–Rhys factors, moved by 10% or more. Searching 26 crossings in all coordinates changed their barriers by about 20% of their mean, and lowered 5 by over 0.1 eV. In a small cell, VASP's HSE06 repeated 172 sums of the two relaxation energies to 0.3% of their mean in the wider gaps, and to 0.5% in the narrower. In one more it ended in another electronic state, and was 55% higher. A barrier that rests on an extended curve is rough. Searching 61 defects again, with three times the random moves, found a lower state at 7 of their 183 stable charges (4%).", "definitions": "Q is the mass-weighted distance along the straight line from the higher charge's minimum (x = 0) to the lower's (x = 1). A charge's relaxation energy is its energy at the other's structure above its own minimum. Its phonon energy is from the cell's curvature along Q about that minimum, and its Huang–Rhys factor counts the phonons in its relaxation. A barrier on the curves is the least classical energy at which the two states meet, with the carrier at its band's edge. Tunnelling or a crossing off the line can make a real activation energy far lower, and a repulsive centre's field adds to it. Marcus's is (released − λ)²/4λ, for the mean relaxation energy λ, where the two are within twofold. A capture is inverted if it releases more than the final charge's relaxation energy. Light's energies are vertical ones, between the level and that band's edge. They're given where they lie in the gap and both charges keep the carrier on the defect, and don't show that it glows. A width is at half height, for a Gaussian. It takes one vibration along the line for all those in the cell, and so is narrower than they would give wherever soft and stiff ones both take part. A cross-section is for direct capture by many phonons alone, into one final structure, and is the coefficient over √(3kT/m), with the density-of-states mass. It leaves out capture through excited or hydrogen-like states, other vibrations, Auger capture and light, so a real one can be far larger. The carrier is taken to be in its band, though many oxides trap holes by themselves. A host's atom between the sites, with an empty site beside it, has sometimes just swung aside by about 1 Å, with its bonds whole. A small v is a vacancy.", "notes_with_values_in_HSE06_unless_they_name_another_method": ["Some of these results are doubtful; see the notes after them."], "band_gap_eV": {"HSE06": 5.59, "DD-r²SCAN": 6.65, "HISS": 6.62, "r²SCAN": 4.91}, "level_above_valence_band_eV": {"HSE06": 2.53, "DD-r²SCAN": 2.87, "HISS": 2.63, "r²SCAN": 2.22}, "distance_between_the_minima_u½Å": {"HSE06": 1.23, "DD-r²SCAN": 1.26, "HISS": 1.25, "r²SCAN": 1.23}, "longest_move_of_an_atom_Å": {"HSE06": 0.11, "DD-r²SCAN": 0.11, "HISS": 0.11, "r²SCAN": 0.11}, "part_of_each_relaxation_energy_from_ions_beyond_the_cell_eV": 0.2, "states": [{"charge": 2, "net_spin_μB": 0, "structure_in_HSE06": "One H lies between the sites, with 1 N at 1.03 Å. One Ti lies on a 4-fold site of Al, with 4 N at 1.88 to 2.02 Å. Those two atoms are 3.05 Å apart.", "relaxation_energy_eV": {"HSE06": 0.9, "DD-r²SCAN": 0.96, "HISS": 1.0, "r²SCAN": 0.84}, "phonon_energy_meV": {"HSE06": 66, "DD-r²SCAN": 67, "HISS": 69, "r²SCAN": 63}, "Huang_Rhys_factor": {"HSE06": 12.0, "DD-r²SCAN": 13.0, "HISS": 13.0, "r²SCAN": 12.0}}, {"charge": 1, "net_spin_μB": 1, "structure_in_HSE06": "One H lies between the sites, with 1 N at 1.03 Å. One Ti lies on a 4-fold site of Al, with 4 N at 1.94 to 2.13 Å. Those two atoms are 3.16 Å apart.", "relaxation_energy_eV": {"HSE06": 0.91, "DD-r²SCAN": 0.97, "HISS": 1.02, "r²SCAN": 0.84}, "phonon_energy_meV": {"HSE06": 61, "DD-r²SCAN": 62, "HISS": 64, "r²SCAN": 58}, "Huang_Rhys_factor": {"HSE06": 14.0, "DD-r²SCAN": 14.0, "HISS": 15.0, "r²SCAN": 13.0}}], "electron_capture": {"reaction": "Ti_Al–H_i(+2) + e⁻ → Ti_Al–H_i(+1)", "centre": "attractive", "energy_released_eV": {"HSE06": 3.07, "DD-r²SCAN": 3.77, "HISS": 3.99, "r²SCAN": 2.68}, "barrier_rests_on_an_extended_curve_in": "HSE06, DD-r²SCAN, HISS and r²SCAN", "barrier_on_the_curves_eV": {"HISS": "over 2.5"}, "Marcus's_barrier_eV": {"HSE06": 1.28, "DD-r²SCAN": 2.05, "HISS": 2.18, "r²SCAN": 1.01}, "emitted_light_eV": {"HSE06": 2.15, "DD-r²SCAN": 2.8, "HISS": 2.97, "r²SCAN": 1.84}, "its_width_at_0_K_eV": {"HSE06": 0.61, "DD-r²SCAN": 0.63, "HISS": 0.66, "r²SCAN": 0.58}, "absorbed_light_that_frees_the_carrier_eV": {"HSE06": 3.97, "DD-r²SCAN": 4.73, "HISS": 4.99, "r²SCAN": 3.52}, "doubts_on_the_cross_section": "In HSE06 the capture releases over three times its relaxation energy, where one vibration gives far too little, and other routes usually take over. With the coupling at Ti_Al–H_i(+2) instead, HSE06 gives 5.3e-24 cm². An attractive centre often captures much faster through its hydrogen-like states.", "direct_multiphonon_cross_section_at_300_K_cm²": {"HSE06": 4.5e-22, "DD-r²SCAN": "under 1e-24", "HISS": "under 1e-24", "r²SCAN": 1.2e-20}, "in_HSE06": {"coupling_eV_per_u½Å": 0.043, "coupling_taken_at": "Ti_Al–H_i(+1)", "Sommerfeld_factor_at_300_K": 22.0, "coefficient_at_300_K_cm³_per_s": 9.6e-15, "cross_section_cm²": {"150 K": 3.7e-22, "450 K": 1.4e-21}, "its_activation_energy_near_300_K_eV": 0.04}}, "hole_capture": {"reaction": "Ti_Al–H_i(+1) + h⁺ → Ti_Al–H_i(+2)", "centre": "repulsive", "energy_released_eV": {"HSE06": 2.53, "DD-r²SCAN": 2.87, "HISS": 2.63, "r²SCAN": 2.22}, "Marcus's_barrier_eV": {"HSE06": 0.72, "DD-r²SCAN": 0.95, "HISS": 0.64, "r²SCAN": 0.57}, "emitted_light_eV": {"HSE06": 1.62, "DD-r²SCAN": 1.92, "HISS": 1.62, "r²SCAN": 1.39}, "its_width_at_0_K_eV": {"HSE06": 0.59, "DD-r²SCAN": 0.61, "HISS": 0.63, "r²SCAN": 0.56}, "absorbed_light_that_frees_the_carrier_eV": {"HSE06": 3.44, "DD-r²SCAN": 3.85, "HISS": 3.65, "r²SCAN": 3.07}, "direct_multiphonon_cross_section_at_300_K_cm²": {"HSE06": 4.1e-24, "DD-r²SCAN": "under 1e-24", "HISS": 1e-23, "r²SCAN": 4.5e-23}, "in_HSE06": {"coupling_eV_per_u½Å": 0.014, "coupling_taken_at": "Ti_Al–H_i(+2)", "Sommerfeld_factor_at_300_K": 0.0011, "coefficient_at_300_K_cm³_per_s": 3.8e-17, "cross_section_cm²": {"150 K": "under 1e-24", "450 K": 3.7e-23}, "its_activation_energy_near_300_K_eV": 0.13}}, "agreement_between_methods": {"the_level_lies": {"in the gap's lower half": "HSE06, DD-r²SCAN, HISS and r²SCAN"}, "the_lower_barrier_on_the_curves_is": {"the hole's": "HSE06, DD-r²SCAN, HISS and r²SCAN"}, "the_electron's_capture_is": {"inverted": "HSE06, DD-r²SCAN, HISS and r²SCAN"}, "the_hole's_capture_is": {"inverted": "HSE06, DD-r²SCAN, HISS and r²SCAN"}, "range_of_λ_among_the_hybrids_as_percent_of_its_mean": 11}, "atoms_in_HSE06": {"orbital_that_takes_the_carrier": "By Löwdin's projections at x = 0.5 and one k-point, which can make like atoms differ, it has 82% on Ti1 (mostly d), and 0% on the half of the atoms that is furthest from the defect.", "bonds_and_near_distances_that_change_most_Å_from_+2_to_+1": ["N4–Ti1 1.902 → 2.068", "N7–Ti1 2.992 → 2.856", "N1–Ti1 2.018 → 2.133", "N1–Al3 2.053 → 1.982", "Al5–N4 1.951 → 1.890", "Al4–N4 1.938 → 1.877"], "columns": "atom | place at x = 0, in Å from the defect's middle | move to x = 1, in Å | moments at x = 0 and 1, in μB | Bader charges likewise", "nearest_atoms": ["H1 | 0.00 -1.46 -0.45 | 0.00 -0.09 -0.03 | 0.00 0.00 | 0.40 0.38", "Ti1 | 0.00 1.46 0.45 | 0.00 0.04 -0.09 | 0.00 0.83 | 2.13 1.86", "N1 | 0.00 -0.47 -0.14 | 0.00 -0.09 -0.03 | 0.00 0.03 | -2.02 -2.07", "N2 | -1.55 2.39 -0.07 | -0.10 0.04 -0.02 | 0.00 0.00 | -2.16 -2.27", "N3 | 1.55 2.39 -0.07 | 0.10 0.04 -0.02 | 0.00 0.00 | -2.16 -2.27", "N4 | 0.00 1.49 2.35 | 0.00 0.01 0.07 | 0.00 0.03 | -2.17 -2.32", "Al1 | 1.71 -1.24 0.59 | -0.03 0.01 -0.01 | 0.00 0.01 | 2.48 2.48", "Al2 | -1.71 -1.24 0.59 | 0.03 0.01 -0.01 | 0.00 0.01 | 2.48 2.48", "Al3 | 0.00 -0.29 -2.19 | 0.00 -0.01 0.05 | 0.00 0.01 | 2.48 2.48", "N5 | 1.55 -2.98 -0.07 | 0.01 -0.01 0.00 | 0.00 0.00 | -2.47 -2.47", "N6 | -1.55 -2.98 -0.07 | -0.01 -0.01 0.00 | 0.00 0.00 | -2.47 -2.47", "N7 | 0.00 1.52 -2.54 | 0.00 0.00 0.04 | 0.00 0.00 | -2.48 -2.48", "Al4 | 0.00 -0.33 3.04 | 0.00 0.04 -0.01 | 0.00 0.01 | 2.48 2.48"]}, "curves_in_HSE06": {"columns": "x | Q in u½Å | the cell's energy in eV above its own minimum, of Ti_Al–H_i(+2) | of Ti_Al–H_i(+1). Brackets mark a point that the curve leaves out, as one charge's electrons are changing their state there or before it, and a dash one that wasn't obtained.", "points": ["-1.65 | -2.04 | 2.624 | –", "-1.25 | -1.54 | 1.421 | –", "-0.84 | -1.04 | 0.619 | (2.539)", "-0.43 | -0.53 | 0.153 | 1.497", "0.00 | 0.00 | 0.000 | 0.714", "0.25 | 0.31 | 0.048 | 0.396", "0.50 | 0.62 | 0.186 | 0.173", "0.75 | 0.92 | 0.407 | 0.043", "1.00 | 1.23 | 0.705 | 0.000", "1.45 | 1.79 | 1.421 | 0.133", "2.50 | 3.08 | 3.833 | 1.389", "3.07 | 3.79 | 5.539 | 2.589"]}, "host_crystal": {"primitive_cell_Å": ["3.1071 0.0000 0.0000", "-1.5536 2.6908 0.0000", "0.0000 0.0000 4.9789"], "supercell_matrix": [[-4, 0, 0], [1, -2, 2], [2, 5, 0]], "nearest_image_Å": 12.4, "means_over_directions_in_r²SCAN": {"optical_permittivity": 4.24, "static_permittivity": 8.23, "mean_longitudinal_optical_phonon_meV": 113}, "masses_of_one_band_and_valley_in_HSE06": {"electron": {"density_of_states": 0.3, "harmonic_mean": 0.3}, "hole": {"density_of_states": 1.6, "harmonic_mean": 0.64}}}, "notes_on_the_results": {"notes_with_values_in_HSE06_unless_they_name_another_method": ["This Ti_Al–H_i(+2) lies 0.09 eV above the lowest that was found at that charge, and so is metastable. The level between the two charges' lowest states is at 2.61 eV from the valence band's edge.", "Ti_Al–H_i(+1) is never the lowest charge (a negative U), by at least 0.34 eV: +2 and 0 are equal at 2.28 eV from the valence band's edge.", "In the search for starts this pair at +2 lay above its separated parts at every Fermi level, so there it isn't bound, and would last only while they can't move."]}, "run_times": ["HSE06 relaxation and search for lower electronic states in our DFT code, 4 runs (161 atoms): 19 to 62 s each on one H100.", "HSE06 in our DFT code: both charges' relaxations, the points of both curves, and the searches for lower electronic states (161 atoms): 193 s on one H100.", "HSE06 relaxation of the perfect supercell, and band edges in the primitive cell, in our DFT code (160 atoms): 16 s on one H200.", "HSE06 electron–phonon couplings with the band edges in our DFT code (161 atoms): 95 s on one H100.", "DD-r²SCAN in our DFT code: both charges' relaxations, the points of both curves, and the searches for lower electronic states (161 atoms): 208 s on one H100.", "DD-r²SCAN relaxation of the perfect supercell, and band edges in the primitive cell, in our DFT code (160 atoms): 17 s on one H200.", "HISS in our DFT code: both charges' relaxations, the points of both curves, and the searches for lower electronic states (161 atoms): 214 s on one H100.", "HISS relaxation of the perfect supercell, and band edges in the primitive cell, in our DFT code (160 atoms): 34 s on one H200.", "r²SCAN in our DFT code: both charges' relaxations, the points of both curves, and the searches for lower electronic states (161 atoms): 557 s on 32 vCPUs (Intel Xeon 6975P-C).", "r²SCAN relaxation of the perfect supercell, and band edges in the primitive cell, in our DFT code (160 atoms): 12 s on one H200."]}